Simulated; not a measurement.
{"formula": "LaCuOTe", "space_group": "P4/nmm", "property": "lattice thermal conductivity", "of": {"temperature_K": 300}, "method": {"name": "harmonic phonons by finite displacements in r²SCAN", "program": "Our DFT code for the forces and phonopy 4.13 for the interpolation, with our own scripts for the force constants and sums", "known_error": "In our tests of r²SCAN, 11 of 136 crystals with a measured structure had an imaginary mode, and in 7 crystals whose lowest mode was at 20i to 73i cm⁻¹, VASP's lay within 9 cm⁻¹ of it."}, "notes": ["The values leave out spin–orbit coupling.", "The remaining notes are on the crystal's structure and ground state.", "r²SCAN puts Cu's and Ag's filled d levels too high, so such a compound's gap is typically 0.6 to 1.1 eV too narrow, and can close.", "With spin–orbit coupling a gap in r²SCAN is usually too narrow, so it needn't be nearer the real one than the gap without."], "caution": "Some of these results are doubtful; see the notes after them.", "structure": {"origin_choice": 2, "cell": {"a": 4.178, "c": 9.376}, "sites": [["La", "2c", 0.25, 0.25, 0.3737], ["Cu", "2a", 0.75, 0.25, 0], ["O", "2b", 0.75, 0.25, 0.5], ["Te", "2c", 0.25, 0.25, 0.8266]], "relaxed_in": "r²SCAN", "starting_structure": "a calculated one from the Materials Project"}, "values": {"conductivity_W_per_m_K": null}, "ground_state": {"method": "r²SCAN", "program": "our DFT code", "energy_above_hull_meV_per_atom": 9, "magnetic_order": "none"}, "notes_on_the_results": {"notes": ["No conductivity was calculated, since the Boltzmann equation needs every phonon to be real.", "There are imaginary modes at 1 of the 8 wavevectors that were calculated. The lowest calculated mode is 24i cm⁻¹ at Z. It has 38% of its kinetic energy on Cu, 34% on Te and 26% on La, and moves the atoms mostly perpendicular to c. Cu moves furthest. So the crystal would probably distort at 0 K, unless zero-point motion prevents it. Heat can make such a structure stable, which harmonic phonons can't show."]}, "run_times": {"this_property": ["Our DFT code, r²SCAN single point, 9 runs (8 atoms, 128 k-points): 11 to 24 s each on 4 vCPUs (AMD EPYC), summing to 2.8 min.", "Our DFT code, r²SCAN single point, 23 runs: from 14 s (16 atoms, 64 k-points) to 46 s (32 atoms, 32 k-points) on 16 vCPUs (AMD EPYC), summing to 9.9 min.", "Our DFT code, r²SCAN DFPT permittivity and Born charges with their ground state (8 atoms, 128 k-points, 432-point k-mesh for the density and further k-points of its own for the field's response): 49 s on 16 vCPUs (AMD EPYC).", "phonopy, phonon spectrum and thermal properties from given force constants (8 atoms): 2 s on 4 vCPUs (Intel Xeon).", "phonopy, phonon density of states from given force constants (8 atoms): 1 s on 4 vCPUs (Intel Xeon).", "Together these used 3.0 vCPU-hours."]}}